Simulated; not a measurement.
{"material": "amorphous C₆₁H₃₉ at 1.731 g/cm³", "family": "covalent amorphous films", "design": {"base": "C", "second": "H", "second_percent": 39, "third": null, "third_percent": 0, "fourth": null, "fourth_percent": 0, "packing": 68}, "nominal_atomic_percent": {"C": 61.0, "H": 39.0}, "method": "One cell of this glass, which learned potentials quenched from the melt and DFT then relaxed. One cell's values scatter about the glass's. Springs hindered gas molecules from forming while it was hot, and where there is Si they also hinder any O from bonding to C or H. The density is an input. So fast a quench leaves far more dangling bonds than a real film has, and the composition may really crystallise or unmix. VASP then calculated the cells in r²SCAN+rVV10 at one k-point, without spin. A cell counts as relaxed if no force is over 0.15 eV/Å. A learned potential proposes how the ions follow a strain or a field, and directions in which it slides are pinned. That can leave one cell's modulus a fifth too high. The moduli are Voigt's averages, an upper bound. Neighbours are counted within 0.4 Å of the sum of their covalent radii but not across four-membered rings, and their means are over the atoms other than hydrogen. The mean bond length averages each kind of bond's median, and leaves out bonds to hydrogen. The formation energy is from the elements' crystals and molecules, whose runs had their own cutoff and k-meshes, with no correction. The electrons' responses are plain r²SCAN's. The spectrum is of independent electrons on a finer mesh, with the empty bands raised by HSE06's shift. The index is at 633 nm, from ε∞ in a finite field, with that spectrum's dispersion. A defect's absorption can pull a cell's index below √ε∞.", "check_against_measurements": {"summary": "Against measurements on deposited films, at their measured densities, this method's mean error, and its root-mean-square error in a change, were: Young's modulus 15% high and 31% (9 cases, and 4 with no value); index 31% high and 76% (10 cases, and 7 with no value); dielectric constant κ 4% low and 23% (13 cases, and 1 with no value). Over amorphous materials of all sorts, they were 1% high and 2% for 50 bond lengths, and 1% high and 13% for 53 coordination numbers. The index did no better than predicting no change. No formation energy or thermal conductivity was compared.", "properties": {"Young's modulus": {"bar": "missed, with an error in a change of 31%, against a bar of 22% and 143% for predicting no change", "least_change_taken_as_resolved": "37%"}, "dielectric constant κ": {"bar": "missed, with an error in a change of 23%, against a bar of 15% and 40% for predicting no change", "least_change_taken_as_resolved": "27%"}, "mean bond length": {"bar": "missed, with an error in a change of 2.7% among films, against a bar of 2% and 22% for predicting no change", "least_change_taken_as_resolved": "4%"}, "mean coordination number": {"bar": "missed, with an error in a change of 13% (15% among films), against a bar of 10% and 69% for predicting no change", "least_change_taken_as_resolved": "17%"}}, "failed": {"refractive index": "an error in a change of 76%, against a bar of 3.5% and 18% for predicting no change"}}, "atoms_in_the_cell": {"C": 84, "H": 54}, "density_g_per_cm3": 1.731, "youngs_modulus_gpa": 93.034, "mean_coordination": 3.214, "mean_bond_length_angstrom": 1.437, "formation_energy_ev_per_atom": 0.167, "pressure_gpa": 2.633, "bulk_modulus_gpa": 64.586, "shear_modulus_gpa": 36.92, "hse06_gap_between_levels_at_gamma_ev": 0.584, "failures": ["It gave no response to a field. Its ε∞ was very uneven or far too large, as a level in the gap can make it, and is left out."], "structure_from_the_learned_potential": {"cubic_cell_side_angstrom": 10.066, "positions_angstrom": {"C": [[3.306, 7.313, 6.059], [2.878, 5.457, 4.602], [2.583, 2.945, 6.177], [7.342, 1.122, 9.203], [0.156, 7.786, 9.474], [1.206, 6.957, 9.016], [5.001, 1.875, 2.86], [0.238, 3.889, 8.141], [0.314, 2.806, 2.48], [9.594, 1.906, 4.531], [4.424, 1.578, 5.21], [4.696, 7.741, 2.512], [3.268, 3.238, 3.837], [5.809, 6.789, 2.638], [9.007, 8.047, 1.721], [6.998, 2.26, 9.821], [6.313, 0.189, 4.067], [7.22, 8.636, 6.072], [9.81, 1.323, 9.189], [4.012, 6.306, 6.996], [9.199, 0.678, 2.407], [1.372, 3.638, 5.917], [5.066, 3.595, 0.618], [2.335, 6.579, 5.116], [4.315, 8.037, 8.774], [1.119, 7.184, 4.647], [7.791, 5.923, 9.463], [10.057, 7.609, 0.779], [10.042, 2.071, 0.346], [1.899, 4.764, 2.348], [5.199, 1.216, 4.111], [0.255, 2.913, 3.876], [2.803, 8.489, 6.861], [1.118, 3.774, 4.513], [2.253, 9.768, 0.719], [8.654, 0.876, 8.652], [1.555, 9.146, 6.382], [3.039, 0.529, 9.831], [1.248, 3.553, 9.035], [9.171, 7.249, 3.041], [3.416, 2.582, 5.061], [8.572, 9.554, 1.726], [7.091, 2.929, 6.41], [3.407, 8.91, 8.028], [1.098, 6.038, 2.405], [3.704, 1.262, 7.532], [0.804, 3.22, 0.329], [2.926, 2.482, 7.464], [6.796, 3.972, 5.599], [9.756, 1.758, 1.724], [8.637, 9.848, 4.715], [4.334, 7.864, 5.001], [4.089, 3.818, 1.584], [4.092, 2.971, 2.755], [2.265, 4.364, 3.775], [0.476, 6.762, 3.486], [3.345, 0.242, 8.547], [7.814, 5.855, 6.932], [3.049, 9.062, 1.736], [4.475, 0.902, 6.459], [5.864, 2.451, 0.653], [7.281, 5.291, 5.747], [5.739, 1.557, 1.703], [7.295, 9.698, 5.044], [8.625, 8.079, 6.137], [2.795, 8.896, 3.138], [9.127, 0.829, 3.829], [3.067, 4.804, 1.407], [4.63, 6.862, 8.219], [2.874, 5.486, 0.229], [1.027, 3.67, 1.676], [0.911, 6.616, 1.173], [0.324, 3.954, 6.773], [7.751, 4.043, 2.569], [7.413, 5.391, 8.15], [1.735, 6.272, 0.04], [8.866, 6.86, 6.675], [1.555, 9.437, 3.836], [0.891, 8.65, 5.068], [9.476, 8.909, 5.336], [4.226, 8.358, 1.357], [2.481, 3.046, 8.668], [4.956, 8.437, 0.036], [3.865, 8.13, 3.624]], "H": [[6.236, 3.764, 4.695], [7.552, 9.479, 2.102], [3.34, 1.473, 0.183], [5.29, 9.474, 10.008], [5.124, 7.115, 4.929], [7.314, 5.902, 4.855], [3.56, 5.36, 9.481], [8.312, 4.18, 1.648], [9.631, 8.445, 8.856], [6.22, 6.522, 1.668], [6.505, 7.845, 5.871], [1.716, 0.41, 4.143], [6.677, 4.597, 8.122], [9.879, 6.486, 6.746], [8.804, 5.653, 9.779], [1.555, 6.89, 8.003], [9.514, 1.887, 5.608], [3.27, 5.548, 7.291], [6.324, 0.658, 1.649], [0.807, 9.476, 3.052], [9.503, 4.279, 6.255], [4.779, 8.763, 5.413], [5.858, 7.833, 0.133], [6.771, 4.493, 2.481], [7.643, 2.982, 2.763], [8.49, 9.799, 0.671], [6.981, 0.665, 3.358], [6.628, 7.174, 3.252], [8.72, 0.257, 7.762], [1.679, 0.163, 6.282], [6.919, 9.025, 7.059], [8.638, 7.732, 3.841], [5.093, 0.024, 6.561], [1.693, 9.023, 0.155], [7.788, 7.014, 9.454], [5.456, 5.868, 3.111], [8.302, 4.485, 3.393], [1.523, 0.36, 1.19], [4.776, 5.734, 6.463], [5.877, 9.4, 3.523], [0.828, 9.042, 7.194], [8.079, 7.633, 1.308], [0.644, 1.121, 8.613], [7.69, 3.096, 9.77], [3.89, 5.231, 4.9], [5.16, 4.268, 9.845], [5.342, 6.225, 8.722], [8.639, 6.318, 2.849], [7.731, 3.034, 7.268], [6.61, 0.327, 9.113], [7.11, 5.562, 0.166], [6.738, 1.936, 6.196], [9.34, 4.111, 8.567], [3.138, 2.865, 9.493]]}}, "structure_relaxed_by_dft": {"cubic_cell_side_angstrom": 10.066, "positions_angstrom": {"C": [[3.298, 7.33, 6.079], [2.882, 5.45, 4.618], [2.615, 2.976, 6.188], [7.336, 1.071, 9.184], [0.156, 7.797, 9.486], [1.227, 6.971, 9.025], [4.979, 1.827, 2.845], [0.224, 3.83, 8.136], [0.314, 2.78, 2.489], [9.596, 1.872, 4.544], [4.428, 1.572, 5.214], [4.721, 7.862, 2.535], [3.254, 3.214, 3.829], [5.85, 6.92, 2.685], [9.001, 8.031, 1.724], [6.974, 2.215, 9.792], [6.296, 0.165, 4.074], [7.208, 8.576, 6.068], [9.798, 1.306, 9.176], [4.042, 6.333, 7.005], [9.14, 0.676, 2.409], [1.371, 3.635, 5.915], [5.076, 3.565, 0.62], [2.338, 6.577, 5.136], [4.337, 8.088, 8.773], [1.133, 7.184, 4.64], [7.751, 5.92, 9.488], [0.006, 7.628, 0.792], [10.024, 2.06, 0.347], [1.906, 4.754, 2.342], [5.18, 1.18, 4.11], [0.244, 2.894, 3.887], [2.785, 8.511, 6.885], [1.105, 3.782, 4.517], [2.224, 9.814, 0.715], [8.649, 0.85, 8.629], [1.55, 9.171, 6.377], [3.022, 0.586, 9.847], [1.255, 3.528, 9.044], [9.167, 7.23, 3.043], [3.413, 2.567, 5.055], [8.522, 9.539, 1.737], [7.184, 2.859, 6.337], [3.402, 8.955, 8.037], [1.103, 6.027, 2.398], [3.739, 1.301, 7.551], [0.799, 3.204, 0.341], [2.959, 2.517, 7.461], [6.897, 3.921, 5.538], [9.735, 1.745, 1.725], [8.61, 9.82, 4.715], [4.305, 7.926, 5.03], [4.096, 3.786, 1.578], [4.077, 2.931, 2.74], [2.275, 4.356, 3.775], [0.469, 6.743, 3.497], [3.34, 0.292, 8.563], [7.771, 5.83, 6.967], [3.023, 9.072, 1.705], [4.527, 0.939, 6.487], [5.862, 2.405, 0.643], [7.293, 5.264, 5.738], [5.731, 1.509, 1.697], [7.269, 9.664, 5.049], [8.622, 8.041, 6.14], [2.771, 8.926, 3.146], [9.087, 0.811, 3.829], [3.083, 4.799, 1.4], [4.651, 6.903, 8.234], [2.905, 5.488, 0.231], [1.033, 3.644, 1.687], [0.95, 6.642, 1.183], [0.301, 3.874, 6.77], [7.752, 4.078, 2.521], [7.366, 5.368, 8.173], [1.764, 6.291, 0.041], [8.853, 6.809, 6.682], [1.514, 9.44, 3.817], [0.885, 8.653, 5.062], [9.461, 8.883, 5.336], [4.224, 8.433, 1.354], [2.508, 3.085, 8.687], [4.969, 8.499, 0.033], [3.852, 8.223, 3.645]], "H": [[6.366, 3.718, 4.61], [7.514, 9.427, 2.143], [3.346, 1.513, 0.225], [5.308, 9.534, 9.998], [5.085, 7.167, 4.943], [7.286, 5.917, 4.87], [3.609, 5.382, 9.488], [8.308, 4.248, 1.599], [9.613, 8.432, 8.859], [6.256, 6.62, 1.72], [6.527, 7.763, 5.815], [1.62, 0.435, 4.094], [6.636, 4.562, 8.157], [9.861, 6.402, 6.692], [8.696, 5.529, 9.891], [1.567, 6.9, 8.005], [9.554, 1.829, 5.626], [3.344, 5.531, 7.304], [6.339, 0.623, 1.655], [0.758, 9.43, 3.029], [9.468, 4.183, 6.25], [4.768, 8.809, 5.468], [5.874, 7.893, 0.141], [6.771, 4.541, 2.458], [7.635, 3.008, 2.673], [8.398, 9.776, 0.682], [6.971, 0.643, 3.371], [6.678, 7.33, 3.281], [8.729, 0.232, 7.733], [1.685, 0.191, 6.26], [6.867, 8.915, 7.059], [8.625, 7.704, 3.845], [5.164, 0.074, 6.593], [1.611, 9.129, 0.116], [7.889, 7.002, 9.407], [5.522, 6.008, 3.2], [8.312, 4.482, 3.361], [1.515, 0.41, 1.224], [4.831, 5.813, 6.448], [5.847, 9.372, 3.515], [0.816, 9.076, 7.187], [8.085, 7.606, 1.293], [0.643, 1.09, 8.613], [7.641, 3.073, 9.703], [3.886, 5.202, 4.938], [5.193, 4.254, 9.857], [5.333, 6.255, 8.769], [8.639, 6.293, 2.846], [7.789, 2.957, 7.228], [6.624, 0.251, 9.122], [6.981, 5.703, 0.166], [6.874, 1.858, 6.077], [9.331, 4.076, 8.57], [3.194, 2.952, 9.502]]}}, "run_times": ["melt and quenches on learned NEPs in LAMMPS, and an anneal on PET-MAD-S 1.6, 6 runs (138 to 139 atoms): 8,367 to 8,531 s each on 4 vCPUs (AMD EPYC).", "r²SCAN+rVV10 relaxation in VASP, 6 runs (138 to 139 atoms): 575 to 871 s each on 16 vCPUs (AMD EPYC).", "r²SCAN response to a field in VASP, with no result, 3 runs: 86 to 1,855 s each on 16 vCPUs (AMD EPYC, Intel Xeon).", "r²SCAN+rVV10 elastic constants in VASP, 6 runs (138 to 139 atoms): 653 to 1,190 s each on 16 vCPUs (AMD EPYC, Intel Xeon).", "HSE06 levels in VASP, 4 runs (138 to 139 atoms): 73 to 513 s each on 16 vCPUs (AMD EPYC).", "r²SCAN optical spectrum in VASP, 4 runs (138 to 139 atoms): 439 to 583 s each on 16 vCPUs (AMD EPYC).", "r²SCAN response to a field in VASP (138 atoms): 3,620 s on 16 vCPUs (AMD EPYC).", "r²SCAN+rVV10 force constants in VASP (138 atoms): 971 s on 16 vCPUs (AMD EPYC)."]}